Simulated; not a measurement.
{"formula": "BaAl(BO3)F2", "space_group": "P-62c", "property": "band gap", "method": {"name": "HSE06, without phonons or spin–orbit coupling, but for the values that name the coupling", "program": "dft"}, "structure": {"cell": {"a": 4.887, "c": 9.372}, "sites": [["Ba", "2a", 0, 0, 0], ["Al", "2c", "1/3", "2/3", 0.25], ["B", "2d", "2/3", "1/3", 0.25], ["O", "6h", 0.3829, 0.0555, 0.25], ["F", "4f", "1/3", "2/3", 0.0538]], "relaxed_in": "r²SCAN", "starting_structure": "a calculated one from the Materials Project"}, "values": {"band_gap_eV": 8.3, "gap_type": "indirect", "valence_top_at": "H", "conduction_bottom_at": "Γ", "least_direct_gap_eV": 8.4, "least_direct_gap_at": "Γ", "band_gap_with_spin_orbit_eV": 8.29}, "measured": ["The measured optical gap is 7.51 eV, at an unstated temperature, from the ultraviolet absorption edge, on a single crystal, for the crystal whose published structure has space group P-6 (Sasaki et al., Grant-in-Aid for Scientific Research (B) 14350034, 2003).", "A measured optical gap includes the effect of vibrations, which usually narrow it, by as much as 1 eV in the widest gaps. The exciton's binding lowers it too, and only some calculations include that. It can lie above a calculated one where the gap is indirect or forbidden, or where it is read from a Tauc plot, which depends on the kind of transition that is assumed.", "Measured: optical gap 7.52 eV (UV absorption edge)."], "ground_state": {"method": "r²SCAN", "program": "dft", "energy_above_hull_meV_per_atom": 0, "band_gap_eV": 7.21, "magnetic_order": "none"}, "notes_on_the_results": {"notes": ["The gap with spin–orbit coupling is HSE06's, less the 0.01 eV that the coupling takes from the gap in r²SCAN on this structure."], "on_the_method": {"known_error": "In our tests on 19 crystals other than halides to which it gave over 6 eV, HSE06 missed the measured gap, mostly an edge of absorption, by 0.65 eV on average, and was usually too narrow."}}, "run_times": {"this_property": ["HSE06 single point with band energies (16 atoms, 32 k-points, bands at 2 k-points): 17 s on 16 vCPUs (AMD EPYC).", "r²SCAN+SOC single point with band energies (16 atoms, 75 k-points, with a search for the band edges over many further k-points): 20 s on 16 vCPUs (AMD EPYC).", "Together these used 9.9 vCPU-minutes.", "Of these, the runs added for a study of the band edges with spin–orbit coupling (methods run: r²SCAN+SOC) used 5.3 vCPU-minutes.", "A calculation may also rest on runs that weren't added for it."]}}